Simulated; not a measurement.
{"formula": "Na2FeSnS4", "space_group": "I-4", "property": "magnetic ground state among collinear orders", "method": {"name": "r²SCAN+rVV10", "program": "dft", "known_error": "On insulators without a U in our tests, it told rightly whether a magnet has a net moment or is an antiferromagnet in 124 of 135, missed measured ordered moments by 0.4 μB on average, and gave an order to 9 of 22 that really have none. Its competing phases and elements may have used any of our builds. Put on one zero, their energies agreed within 0.13 meV per atom in nine of ten, but about one magnetic run in fifty ended in another state."}, "notes": ["The moments are spins alone, and a site's is that within a sphere whose radius is about 0.4 of its atom's shortest bond.", "The values with spin–orbit coupling rest on a further run, with no atom moved and the spins started along c. All the others leave it out.", "Without a U, the gap in r²SCAN+rVV10 of a compound with moments on an open d shell can be several times too narrow."], "caution": "Some of these results are doubtful; see the notes after them.", "values": {"magnetic_order": "ferromagnetic", "kind_of_order_is_decided_in_this_method": true, "net_moment_μB_per_formula_unit": 4.0, "magnetisation_T": 0.24, "site_moments_μB": {"Fe": 3.31, "S": 0.06}, "with_spin_orbit": {"sizes_of_spin_moments_μB": {"Fe": 3.3}, "net_spin_moment_μB_per_formula_unit": 4.0}, "without_it_on_the_same_k_points": {"sizes_of_spin_moments_μB": {"Fe": 3.31}, "net_spin_moment_μB_per_formula_unit": 4.0}, "list_of_orders": [{"order": "parallel spins", "energy_meV_per_magnetic_atom": 0}, {"order": "spins opposed in half of the Fe–Fe pairs at 6.40 Å and half at 6.55 Å", "energy_meV_per_magnetic_atom": 4.3}, {"order": "spins opposed in 3/4 of the Fe–Fe pairs at 6.40 Å and half at 6.55 Å", "energy_meV_per_magnetic_atom": 4.6}, {"order": "spins opposed in all of the Fe–Fe pairs at 6.40 Å and half at 6.55 Å", "energy_meV_per_magnetic_atom": 4.6}]}, "structure": {"cell": {"a": 6.402, "c": 9.46}, "sites": [["Na", "2a", 0, 0, 0], ["Na", "2c", 0, 0.5, 0.25], ["Fe", "2b", 0, 0, 0.5], ["Sn", "2d", 0, 0.5, 0.75], ["S", "8g", 0.198, 0.2459, 0.617]], "relaxed_in": "r²SCAN+rVV10", "starting_structure": "a calculated one from the Alexandria database"}, "ground_state": {"method": "r²SCAN+rVV10", "program": "dft", "energy_above_hull_meV_per_atom": 58}, "notes_on_the_results": {"notes": ["By their coarse meshes of k-points, the list's energies can be several meV off.", "This is the lowest state found from nine collinear starts. The list's distances and energies, per Fe, are from rougher runs with fewer k-points, on the structure relaxed from parallel spins. With the full k-points, and relaxed only where that promised a gain, the best other state lies 4.4 meV per Fe higher. The list leaves out further states, from +9.7 up."]}}